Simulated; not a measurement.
{"material": "amorphous Sb₃₁As₁₆Te₅₃", "family": "selector and phase-change alloys", "design": {"base": "Te", "second": "As", "second_percent": 16, "third": "Sb", "third_percent": 31, "fourth": null, "fourth_percent": 0}, "nominal_atomic_percent": {"As": 16.0, "Sb": 31.0, "Te": 53.0}, "method": "One cell of this glass, which learned potentials quenched from the melt and DFT then relaxed. One cell's values scatter about the glass's. The melts were cooled under a load, which was chosen to bring six trial glasses near their measured densities. So fast a quench leaves more disorder than a real glass has, and the composition may really crystallise or unmix. The cells were relaxed in r²SCAN+rVV10 at one k-point, without spin, first by VASP and then more tightly by our DFT code, which moved this cell's atoms by up to 0.88 Å. The density, the neighbours, the spectrum and HSE06's levels are our DFT code's, of the cells as it left them. The moduli, the formation energy and any dielectric constant are VASP's, of the cells as VASP had left them. A cell counts as relaxed if no force is over 0.15 eV/Å. A learned potential proposes how the ions follow a strain or a field, and directions in which it slides are pinned. That can leave one cell's modulus a fifth too high. The moduli are Voigt's averages, an upper bound. Neighbours are counted within 0.4 Å of the sum of their covalent radii but not across four-membered rings, and their means are over the atoms. The mean bond length averages each kind of bond's median. The formation energy is from the elements' crystals and molecules, whose runs had their own cutoff and k-meshes, with no correction. The electrons' responses are plain r²SCAN's. The spectrum is our DFT code's, of independent electrons on a 2×2×2 mesh, with the empty bands raised by HSE06's shift. Tauc's line is fitted where α is 100,000 to 400,000 per cm. The index is at 1550 nm, from that spectrum alone. The index leaves out the defects' absorption, below the Tauc gap or under 0.25 eV in r²SCAN. A nearly gapless cell's index can be a fifth from the others'. The gap between a cell's HSE06 levels is left out where its gap at Γ in r²SCAN+rVV10 is under 0.25 eV, as such a cell may have a lower state with spin.", "check_against_measurements": {"summary": "Against measurements on chalcogenide films and glasses, this method's mean error, and its root-mean-square error in a change, were: density 3% low and 4% (32 cases, and 1 with no value); Young's modulus 14% low and 20% (32 cases); index 7% high and 11% (18 cases); dielectric constant κ 4% high and 24% (8 cases, and 2 with no value); Tauc gap 22% low and 29% (27 cases). Over amorphous materials of all sorts, they were 1% high and 2% for 50 bond lengths, and 1% high and 13% for 53 coordination numbers. Between like materials the Tauc gap did no better than predicting no change. There were too few cases to judge dielectric constant κ. No formation energy or thermal conductivity was compared. The check didn't have our DFT code's relaxation, spectra and levels, so the errors with those are untested.", "properties": {"density": {"bar": "met", "least_change_taken_as_resolved": "10%"}, "Young's modulus": {"bar": "missed, with an error in a change of 20%, against a bar of 13% and 44% for predicting no change", "least_change_taken_as_resolved": "22%"}, "refractive index": {"bar": "missed, with an error in a change of 11%, against a bar of 3.5% and 22% for predicting no change", "least_change_taken_as_resolved": "13%"}, "mean bond length": {"bar": "missed, with an error in a change of 2.7% among films, against a bar of 2% and 22% for predicting no change", "least_change_taken_as_resolved": "4%"}, "mean coordination number": {"bar": "missed, with an error in a change of 13% (15% among films), against a bar of 10% and 69% for predicting no change", "least_change_taken_as_resolved": "17%"}}, "failed": {"Tauc gap, between like materials": "an error in a change of 29%, against a bar of 9% and 24% for predicting no change"}}, "atoms_in_the_cell": {"As": 16, "Sb": 30, "Te": 52}, "density_g_per_cm3": 5.81, "mean_coordination": 2.755, "mean_bond_length_angstrom": 2.837, "formation_energy_ev_per_atom": 0.042, "refractive_index": 5.263, "tauc_gap_ev": 0.591, "hse06_gap_between_levels_at_gamma_ev": null, "failures": ["It gave no elastic constants. They came out unstable, which this method's noise can cause."], "structure_from_the_learned_potential": {"cubic_cell_side_angstrom": 14.674, "positions_angstrom": {"As": [[5.623, 9.746, 9.455], [12.34, 5.544, 13.211], [7.139, 9.721, 1.682], [5.921, 11.745, 10.888], [0.013, 9.622, 6.825], [14.236, 6.739, 14.226], [8.598, 7.76, 1.997], [0.482, 2.872, 13.423], [1.825, 9.506, 5.156], [4.419, 7.761, 0.071], [9.261, 1.011, 13.546], [10.005, 5.769, 4.975], [1.488, 13.524, 1.288], [0.337, 4.608, 0.484], [12.733, 13.045, 6.108], [11.136, 12.573, 13.245]], "Sb": [[4.387, 1.036, 10.861], [13.163, 4.076, 2.46], [5.305, 5.566, 7.729], [4.854, 7.826, 11.141], [10.325, 13.685, 5.146], [6.379, 8.962, 13.332], [0.909, 11.424, 10.072], [14.279, 0.794, 5.181], [12.944, 14.02, 0.015], [7.154, 2.912, 5.537], [10.39, 14.457, 11.322], [3.275, 2.452, 14.513], [5.594, 13.912, 6.861], [5.845, 5.508, 0.396], [7.99, 8.732, 8.688], [10.759, 4.912, 8.85], [5.501, 13.75, 14.422], [12.68, 2.995, 12.347], [12.484, 10.234, 13.036], [8.139, 11.122, 3.78], [3.031, 2.614, 7.293], [3.657, 9.996, 7.301], [4.134, 0.929, 3.422], [11.746, 12.807, 2.483], [13.539, 1.678, 7.875], [1.679, 4.238, 11.298], [13.192, 7.669, 10.03], [14.336, 9.73, 2.829], [6.618, 6.294, 3.086], [14.506, 5.946, 5.989]], "Te": [[8.918, 11.483, 14.198], [11.408, 3.205, 6.615], [1.492, 9.736, 0.614], [4.325, 11.104, 12.89], [5.827, 1.805, 0.942], [11.689, 1.132, 3.771], [4.089, 13.035, 9.472], [11.676, 1.826, 0.283], [11.625, 7.517, 7.678], [6.878, 0.26, 4.33], [9.038, 3.432, 12.572], [9.389, 2.336, 9.998], [8.177, 6.632, 13.884], [11.83, 10.016, 1.44], [2.659, 4.871, 1.584], [0.973, 12.037, 7.271], [2.216, 6.966, 4.812], [7.079, 14.622, 12.101], [2.756, 14.659, 5.911], [11.102, 5.348, 0.813], [9.42, 0.905, 7.256], [14.644, 12.548, 3.324], [6.886, 6.137, 10.158], [1.724, 1.437, 9.743], [1.329, 1.331, 2.082], [4.612, 3.893, 4.742], [3.785, 12.852, 2.42], [8.662, 4.179, 3.222], [13.565, 4.602, 9.826], [9.269, 11.165, 7.247], [8.579, 13.271, 1.663], [8.039, 13.268, 8.504], [4.428, 3.877, 12.187], [10.8, 7.433, 11.748], [0.762, 3.494, 4.814], [12.489, 13.817, 8.625], [5.586, 8.033, 6.38], [1.904, 8.837, 9.355], [12.807, 10.698, 10.043], [0.337, 11.432, 13.445], [13.301, 14.618, 11.692], [13.012, 6.642, 3.668], [1.345, 7.023, 12.386], [12.43, 10.459, 5.561], [5.731, 2.081, 8.26], [9.321, 8.329, 4.634], [3.008, 14.449, 13.154], [4.77, 8.852, 2.46], [9.297, 9.829, 11.001], [2.627, 5.537, 8.561], [8.39, 5.391, 7.032], [5.649, 11.434, 5.135]]}}, "structure_relaxed_by_dft": {"cubic_cell_side_angstrom": 14.863, "positions_angstrom": {"As": [[5.88, 9.966, 9.618], [12.423, 5.792, 13.506], [7.422, 9.913, 1.67], [6.113, 12.092, 10.937], [0.137, 9.676, 7.178], [14.391, 6.921, 14.423], [8.79, 7.884, 2.126], [0.477, 3.025, 13.622], [1.787, 9.679, 5.31], [4.597, 8.074, 0.005], [9.438, 1.016, 13.661], [10.082, 5.882, 5.138], [1.614, 13.812, 0.846], [0.364, 4.776, 0.521], [13.012, 13.1, 6.229], [11.48, 12.493, 13.301]], "Sb": [[4.359, 1.093, 10.802], [13.311, 4.108, 2.387], [5.296, 5.676, 7.781], [5.029, 8.108, 11.361], [10.67, 13.906, 5.149], [6.652, 9.184, 13.506], [1.216, 11.408, 10.43], [14.595, 0.827, 5.354], [13.005, 13.946, 0.093], [7.253, 3.016, 5.561], [10.457, 14.692, 11.388], [3.211, 2.58, 14.647], [5.701, 14.116, 6.724], [5.944, 5.763, 0.336], [8.172, 8.834, 8.731], [10.8, 4.908, 8.944], [5.464, 14.077, 14.4], [12.762, 3.21, 12.712], [12.82, 10.086, 13.689], [8.198, 11.539, 3.701], [3.033, 2.586, 7.308], [4.003, 10.18, 7.621], [4.054, 0.959, 3.331], [12.067, 12.605, 2.482], [13.685, 1.723, 8.007], [1.564, 4.317, 11.418], [13.327, 7.727, 10.247], [14.496, 9.743, 3.535], [6.654, 6.546, 3.072], [0.055, 5.888, 5.962]], "Te": [[9.082, 12.046, 14.301], [11.537, 3.263, 6.666], [1.373, 8.993, 1.39], [4.509, 11.303, 12.892], [5.75, 1.844, 0.891], [12.086, 1.08, 3.858], [4.216, 13.205, 9.475], [11.629, 1.546, 0.335], [11.833, 7.425, 7.829], [6.883, 0.417, 4.214], [9.469, 3.446, 12.623], [9.39, 2.236, 10.025], [8.352, 6.753, 14.035], [11.882, 9.902, 1.621], [2.74, 4.967, 1.588], [1.025, 12.097, 7.678], [2.176, 7.19, 4.551], [6.88, 0.243, 12.118], [2.877, 14.755, 5.877], [11.144, 5.355, 0.853], [9.624, 0.908, 7.217], [14.794, 12.539, 3.255], [6.841, 6.263, 10.273], [1.63, 1.462, 9.632], [1.229, 1.271, 2.003], [4.7, 3.996, 4.866], [3.736, 13.103, 2.251], [8.688, 4.374, 3.331], [13.482, 4.522, 10.174], [9.032, 11.166, 7.129], [8.378, 13.661, 1.651], [8.2, 13.445, 8.449], [4.329, 3.867, 12.274], [10.882, 7.66, 11.884], [0.835, 3.444, 4.69], [12.552, 14.058, 8.624], [5.618, 8.145, 6.451], [2.156, 8.857, 9.452], [13.316, 10.745, 10.572], [0.696, 10.8, 14.254], [13.166, 0.525, 11.554], [13.092, 6.498, 3.805], [1.267, 7.076, 12.515], [12.524, 10.544, 6.268], [5.69, 2.161, 8.426], [9.473, 8.42, 4.72], [2.836, 14.691, 13.298], [4.998, 9.201, 2.386], [9.422, 9.953, 11.046], [2.577, 5.511, 8.505], [8.389, 5.487, 7.15], [5.642, 11.773, 4.906]]}}, "structure_as_vasp_had_left_it": {"cubic_cell_side_angstrom": 14.833, "positions_angstrom": {"As": [[5.742, 9.871, 9.571], [12.519, 5.851, 13.566], [7.279, 9.87, 1.721], [6.008, 11.916, 10.966], [0.128, 9.635, 6.941], [14.498, 6.904, 14.532], [8.807, 7.946, 2.074], [0.508, 2.992, 13.6], [1.915, 9.638, 5.219], [4.545, 7.819, 0.101], [9.3, 1.079, 13.691], [10.175, 5.903, 5.134], [1.415, 13.694, 1.124], [0.45, 4.718, 0.58], [12.955, 13.133, 6.226], [11.256, 12.681, 13.35]], "Sb": [[4.361, 1.058, 10.903], [13.319, 4.13, 2.454], [5.31, 5.616, 7.766], [4.952, 7.972, 11.319], [10.568, 13.871, 5.215], [6.493, 9.077, 13.515], [1.041, 11.444, 10.247], [14.547, 0.789, 5.279], [13.014, 14.065, 0.036], [7.308, 2.996, 5.603], [10.328, 14.723, 11.422], [3.242, 2.49, 14.607], [5.674, 14.069, 6.869], [6.044, 5.598, 0.426], [8.079, 8.776, 8.745], [10.809, 4.914, 8.932], [5.404, 13.889, 14.466], [12.758, 3.24, 12.77], [12.599, 10.279, 13.276], [8.123, 11.451, 3.771], [3.075, 2.58, 7.317], [3.828, 10.102, 7.431], [4.076, 0.982, 3.357], [12.023, 12.671, 2.398], [13.732, 1.756, 7.931], [1.599, 4.32, 11.416], [13.357, 7.642, 10.17], [14.609, 9.739, 3.087], [6.792, 6.471, 3.131], [0.104, 5.939, 5.998]], "Te": [[9.035, 11.811, 14.501], [11.529, 3.211, 6.664], [1.574, 9.638, 0.847], [4.334, 11.176, 12.886], [5.774, 1.711, 0.895], [11.974, 1.022, 3.81], [4.165, 13.156, 9.518], [11.675, 1.709, 0.388], [11.9, 7.377, 7.738], [6.847, 0.375, 4.296], [9.347, 3.508, 12.66], [9.293, 2.36, 10.059], [8.364, 6.783, 14.072], [12.1, 9.93, 1.479], [2.832, 4.845, 1.687], [1.027, 12.06, 7.454], [2.228, 7.143, 4.492], [6.966, 0.101, 12.219], [2.842, 14.772, 5.92], [11.159, 5.413, 0.899], [9.618, 0.913, 7.27], [14.762, 12.621, 3.278], [6.858, 6.178, 10.279], [1.703, 1.49, 9.684], [1.199, 1.289, 2.035], [4.764, 4.021, 4.824], [3.674, 13.049, 2.362], [8.837, 4.301, 3.348], [13.509, 4.51, 10.14], [9.039, 11.114, 7.185], [8.258, 13.613, 1.742], [8.172, 13.386, 8.51], [4.378, 3.872, 12.296], [10.882, 7.528, 11.782], [0.829, 3.468, 4.728], [12.622, 14.076, 8.681], [5.66, 8.097, 6.461], [2.017, 8.853, 9.403], [13.093, 10.735, 10.249], [0.443, 11.21, 13.712], [13.084, 0.513, 11.606], [13.131, 6.587, 3.811], [1.287, 7.094, 12.53], [12.537, 10.572, 5.932], [5.757, 2.101, 8.39], [9.543, 8.442, 4.726], [2.862, 14.629, 13.233], [4.918, 8.942, 2.502], [9.368, 9.807, 11.105], [2.605, 5.558, 8.532], [8.426, 5.491, 7.116], [5.577, 11.724, 4.965]]}}, "notes_on_the_results": {"why_null": "Values of hse06_gap_between_levels_at_gamma_ev that aren't known to be sound are left out."}, "run_times": ["melt and quench on a learned NEP in LAMMPS, and an anneal on PET-MAD-S 1.6, 6 runs (98 to 102 atoms): 1,042 to 1,368 s each on 4 vCPUs (AMD EPYC).", "r²SCAN+rVV10 relaxation in our DFT code, 6 runs (98 to 102 atoms): 70 to 134 s each on 8 vCPUs (AMD EPYC).", "r²SCAN optical spectrum and HSE06 levels in our DFT code, 6 runs (98 to 102 atoms): 130 to 245 s each on 16 vCPUs (AMD EPYC, Intel Xeon)."]}